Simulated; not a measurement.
{"formula": "SrGa2O4", "space_group": "P2_1/c", "property": "point defect", "of": {"defect": "O vacancy", "site": ["O", "4e", 0.2261, 0.7495, 0.2926]}, "method": {"name": "DD-RSH-CAM supercell at one k-point, with the atoms held where r²SCAN left them after a search in PBEsol, and corrected for its size", "program": "VASP 6.6.1, with our DFT code for the band gap and the permittivities, and pydefect 0.10.1 for the correction", "known_error": "Seven anion vacancies' levels were 0.2 eV from measured ones on average."}, "notes": ["In our tests on nine oxides of Zn, Cd or main-group metals, DD-RSH-CAM's gap was always wider than the measured one, by 0.7 eV on average. So this gap may be too wide, and levels may lie nearer one edge or both than is given.", "The remaining notes are on the crystal's structure and ground state.", "The gap in r²SCAN is typically 20 to 30% too narrow, by our tests."], "caution": "Some of these results are doubtful; see the notes after them.", "structure": {"cell": {"a": 8.387, "b": 8.99, "c": 10.687, "beta": 93.98}, "sites": [["Sr", "4e", 0.0041, 0.2119, 0.3692], ["Sr", "4e", 0.4639, 0.7374, 0.151], ["Ga", "4e", 0.1777, 0.0559, 0.1402], ["Ga", "4e", 0.2201, 0.5645, 0.3697], ["Ga", "4e", 0.2945, 0.1078, 0.6206], ["Ga", "4e", 0.3043, 0.5948, 0.8901], ["O", "4e", 0.0212, 0.0114, 0.8203], ["O", "4e", 0.1524, 0.2439, 0.076], ["O", "4e", 0.2173, 0.5647, 0.0419], ["O", "4e", 0.2261, 0.7495, 0.2926], ["O", "4e", 0.2594, 0.5859, 0.5395], ["O", "4e", 0.2829, 0.0792, 0.2983], ["O", "4e", 0.3516, 0.0585, 0.7859], ["O", "4e", 0.4903, 0.161, 0.5669]], "relaxed_in": "r²SCAN", "starting_structure": "a calculated one from the Materials Project"}, "values": {"host_band_gap_eV": 6.94, "stable_charges": [2, 0], "further_charges_may_be_stable": true, "transition_levels": [{"charges": "+2/0", "above_valence_band_eV": 4.35, "below_conduction_band_eV": 2.59}]}, "ground_state": {"method": "r²SCAN", "program": "our DFT code", "energy_above_hull_meV_per_atom": 0, "magnetic_order": "none"}, "notes_on_the_results": {"notes": ["Charges from +2 to 0 were calculated, in a supercell of 112 atoms whose images lie 12.3 Å apart. There, at one mean-value k-point, away from Γ, VASP relaxed ten defect structures with PBEsol, and then, with r²SCAN, the best at each charge that the defect held. A relaxation stops, often at its first step in the second functional, once it is predicted to gain under 4 meV more in the first or 8 meV in the second, and that gain is counted. One that runs out of steps may have up to 50 meV left. The size correction (after Kumagai and Oba) uses a static permittivity of 8.4 to 11.0 by axis. Of three sites it is on the one that is lowest at a charge of +2, by 0.62 and 0.92 eV in PBEsol. Its other charges were started only there, and on another site its levels may differ. Of the eight sites that O has, only three were calculated.", "VASP then ran DD-RSH-CAM on three of the defect's structures and on the perfect cell, with the atoms held. Those are the states that were stable in r²SCAN or might become so, and the hybrid hasn't tested any other charge. The valence-band top is the perfect cell's highest level, moved by r²SCAN's step from its k-point to the true top, and the gap of 6.9 eV is DD-RSH-CAM's by our DFT code. DD-RSH-CAM's share of exact exchange falls from 100% at short range to 32% at long range, which is the inverse of the crystal's electronic permittivity, and is half way between at 0.4 Å.", "As the Fermi level rises through the gap, the defect's charge goes from +2 to 0. (+2/0) lies 4.35 eV above the valence-band top and 2.59 eV below the conduction-band bottom. It takes more than one electron at once (negative U), and there the charge +1 lies 0.66 eV higher. No negative state was found to be stable in the gap.", "Counting from the valence-band top, the study from r²SCAN's energies, in HSE06's gap of 4.9 eV, has (+2/0) at 2.71 eV. That puts (+2/0) 2.22 eV below HSE06's conduction-band bottom.", "At a charge of +2, its 2 nearest Ga (at first 1.85 Å away) move about 0.8 Å outwards. At a charge of 0, its 2 nearest Ga (at first 1.85 Å away) move about 0.3 Å inwards.", "At a charge of 0, DD-RSH-CAM leaves a force of 0.8 eV/Å, net of any in the perfect cell, on an atom, so that state might gain up to some tenths of an eV by relaxing.", "No run was made at a negative charge, since the search stops where PBEsol shows no level of the defect's own for more electrons, so such a state isn't ruled out."]}, "run_times": {"this_property": ["Our DFT code, r²SCAN DFPT permittivity and Born charges with their ground state (56 atoms, 12 k-points, further k-points of its own for the field's response): 93 s on 16 vCPUs (AMD EPYC).", "Our DFT code, RPA@r²SCAN dielectric matrix at one q-point with its ground state (56 atoms, 1 k-point, 3,353 empty bands, 100 eV screening cutoff): 3.3 min on 16 vCPUs (AMD EPYC).", "Our DFT code, DD-RSH-CAM single point (56 atoms, 8 k-points): 4.0 min on 32 vCPUs (AMD EPYC).", "Our DFT code, r²SCAN single point (56 atoms, 12 k-points): 14 s on 16 vCPUs (AMD EPYC).", "Our DFT code, HSE06 single point (56 atoms, 8 k-points): 3.0 min on 32 vCPUs (AMD EPYC).", "Our DFT code, r²SCAN single point with band energies (56 atoms, 30 k-points, bands at 4 k-points): 21 s on 16 vCPUs (AMD EPYC).", "Our DFT code, r²SCAN DFPT Γ-point phonons, permittivity and Born charges with their ground state (56 atoms, 12 k-points, further k-points of its own for the field's response): 7.0 min on 16 vCPUs (AMD EPYC).", "pydefect, finite-size charge corrections, 10 runs: 2 to 3 s each on 4 vCPUs, summing to 24 s.", "Its runs, timed or not, include those on the perfect crystal, and the semilocal search for the defect's structures."]}}